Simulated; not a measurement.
{"formula": "C8H8K2O8Zn", "space_group": "C2/c", "property": "refractive index and optical absorption", "method": {"name": "r²SCAN+rVV10 by independent particles, moved to HSE06's gap, without excitons, local fields, phonons or spin–orbit coupling", "program": "dft", "known_error": "In our tests on 54 crystals with direct gaps over 1.2 eV, it missed the refractive index measured below the gap by 3% on average, while Abbe numbers were about a quarter too high, and absorption near the edge was often only half the measured."}, "notes": ["The onsets share the error of HSE06's gap. In our tests on 19 crystals other than halides to which it gave over 6 eV, HSE06 missed the measured gap, mostly an edge of absorption, by 0.65 eV on average, and was usually too narrow.", "Coordinates of k are in the reciprocal axes of the conventional cell.", "The remaining notes are on the crystal's structure and ground state.", "The gap in r²SCAN+rVV10 is typically 20 to 30% too narrow, by our tests."], "values": {"refractive_index_at_long_wavelengths": 1.57, "electronic_permittivity": 2.46, "refractive_index_at_589_nm": 1.58, "refractive_index_at_589_nm_by_polarisation": {"along a": 1.57, "perpendicular to the ab plane": 1.59, "along b": 1.6}, "birefringence_at_long_wavelengths": 0.03, "birefringence_at_589_nm": 0.032, "abbe_number": 61, "onset_of_direct_absorption_at_1_per_μm_eV": 6.85, "onset_above_band_gap_eV": 0.31, "onset_of_direct_absorption_at_10_per_μm_eV": 7.29, "direct_absorption_at_589_nm_per_μm": 0, "efficiency_of_an_ideal_solar_cell_0.5_μm_thick_by_direct_absorption_percent": 0.0}, "structure": {"cell": {"a": 9.197, "b": 21.076, "c": 7.4, "beta": 124.32}, "sites": [["K", "4e", 0, 0.0338, 0.25], ["K", "4e", 0, 0.4511, 0.25], ["Zn", "4e", 0, 0.8621, 0.25], ["H", "8f", 0.1108, 0.3574, 1.0013], ["H", "8f", 0.121, 0.3018, 0.4721], ["H", "8f", 0.1588, 0.3119, 0.8434], ["H", "8f", 0.1659, 0.2075, 0.2969], ["C", "8f", 0.0963, 0.356, 0.8443], ["C", "8f", 0.1773, 0.1728, 0.5729], ["C", "8f", 0.199, 0.4116, 0.8396], ["C", "8f", 0.2482, 0.2151, 0.4745], ["O", "8f", 0.09, 0.1997, 0.6379], ["O", "8f", 0.1344, 0.446, 0.6754], ["O", "8f", 0.1451, 0.0783, 0.9888], ["O", "8f", 0.2048, 0.1145, 0.5849]], "relaxed_in": "r²SCAN+rVV10", "starting_structure": "a measured one from the Crystallography Open Database"}, "ground_state": {"method": "r²SCAN+rVV10", "program": "dft", "energy_above_hull_meV_per_atom": 89, "magnetic_order": "none"}, "notes_on_the_results": {"notes": ["Every transition is moved up by 1.34 eV, which makes the least direct gap 6.60 eV, as in HSE06. The band gap in HSE06 is 6.55 eV, and without phonons nothing is absorbed between the two.", "The transition across r²SCAN+rVV10's least direct gap, at a point near k = (0.86, 0, −0.42), is forbidden or nearly so: its Kane energy 2|p|²/m is under 0.01 eV. The first transition at that point whose mean Kane energy is 1 eV or more lies 1.38 eV higher.", "Some polarisation reaches 1 per μm at 6.84 eV, and at 6.93 eV all of them do, a spread of 0.08 eV. The first polarisation lies along a and the last nearly perpendicular to the ab plane, 86° apart.", "Up to 14 eV, the mean ε₂, smoothed by 0.1 eV, has peaks of 2.6 at 8.1 eV and 2.1 at 9.8 eV."]}, "run_times": {"this_property": ["HSE06 single point with band energies (54 atoms, 12 k-points, bands at 5 k-points): 33 s on 16 vCPUs (AMD EPYC).", "r²SCAN+rVV10 single point with independent-particle optics (54 atoms, 32 k-points, 256 bands, k·p interpolation between the k-points): 52 s on 16 vCPUs (AMD EPYC).", "r²SCAN+rVV10 single point with independent-particle optics (54 atoms, 32 k-points, 1 k-point for the optics, 91 empty bands): 34 s on 16 vCPUs (AMD EPYC).", "Together these used 32 vCPU-minutes."]}}